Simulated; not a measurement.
{"formula": "KNaIn2Br6", "space_group": "R3", "property": "spin–orbit splittings at the band edges", "method": {"name": "r²SCAN with spin–orbit coupling", "program": "dft", "known_error": "In our tests on 11 semiconductors with no atom heavier than tellurium, r²SCAN's split-off energies were typically 5% under the measured ones (in Carrier and Wei, arXiv:cond-mat/0403409), while its gaps are usually too narrow, and its spin splittings have had only one test against measurement (Sakano et al., arXiv:1205.3005)."}, "notes": ["The bands, and so the gap, were made self-consistent with spin–orbit coupling, with no atom moved.", "Coordinates of k are in the reciprocal axes of the conventional cell.", "The remaining notes are on the crystal's structure and ground state.", "The gap of a halide in r²SCAN+rVV10 is typically 25 to 35% too narrow, by our tests."], "values": {"r²SCAN_gap_without_the_coupling_eV": 1.78, "r²SCAN_gap_with_the_coupling_eV": 1.77, "valence_top_at": "near k = (0.5, −0.46, 1.08)", "conduction_bottom_at": "zone-boundary point k = (0.5, 0, 0.5)", "valence_spin_splitting_meV": 5, "valence_spin_splitting_coefficient_α_eV_Å": 0.07, "conduction_spin_splitting_meV": 0, "conduction_spin_splitting_coefficient_α_eV_Å": "under 0.05"}, "structure": {"cell": {"a": 7.724, "c": 19.453}, "sites": [["K", "3a", 0, 0, 0], ["Na", "3a", 0, 0, 0.492], ["In", "3a", 0, 0, 0.198], ["In", "3a", 0, 0, 0.6923], ["Br", "9b", 0.0065, 0.7121, 0.7671], ["Br", "9b", 0.069, 0.3807, 0.2712]], "relaxed_in": "r²SCAN+rVV10", "starting_structure": "a calculated one from the Alexandria database"}, "ground_state": {"method": "r²SCAN+rVV10", "program": "dft", "energy_above_hull_meV_per_atom": 62, "magnetic_order": "none"}, "notes_on_the_results": {"notes": ["Without the coupling, neither edge is a threefold level that lies clear of the other bands, so no split-off energy is given.", "Spins at the valence edge: the band's two branches lie 5.2 meV apart. The edge lies 0.048 Å⁻¹ from the zone-boundary point k = (0, 0.5, 1), where time reversal makes them meet, and 1.3 meV higher than the band there. Near that point they part by 2αk, with a linear coefficient α of 0.07 eV Å roughly along [3 −2 −1] and under 0.05 across it. The spins mix Rashba's pattern with a radial one. Their component along any one axis makes up at most 82% of their squared length, with each direction of k weighted by its splitting squared. The points that are equivalent to it, or nearly, have other axes, and over them all the share is 71%. Rashba's pattern makes up 74% of the spins' squared length, with the same weights.", "Spins at the conduction edge: the band's two branches lie within 1 meV of each other. Near the zone-boundary point k = (0.5, 0, 0.5) they have no splitting that is linear in k, or one with a coefficient under 0.05 eV Å. The fit gives about 0.038, which is too small to be resolved here."]}, "run_times": {"this_property": ["r²SCAN single point, 2 runs (10 atoms): 7 s (3×3×3 k-mesh) and 22 s (5×5×5 k-mesh) on 4 vCPUs (Intel Xeon).", "r²SCAN single point with band energies, 2 runs (10 atoms, 3×3×3 k-mesh): 30 s (bands at 48 k-points) and 31 s (bands at 45 k-points) on 4 vCPUs (Intel Xeon).", "r²SCAN+SOC single point with band energies (10 atoms, 3×3×3 k-mesh, with a search for the band edges over many further k-points): 11 s on 16 vCPUs (AMD EPYC).", "Together these used 8.9 vCPU-minutes."]}}